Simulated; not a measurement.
{"formula": "Ba2Rh3PdSb4", "space_group": "P-4m2", "property": "plasma frequency and Fermi velocity", "method": {"name": "r²SCAN", "program": "The DFT code and BoltzTraP2 26.3.1", "known_error": "In our tests on 28 metals, its plasma frequencies missed the measured ones by 13% in the median and were mostly too high, most of all in the magnets Fe and FeSn, at 1.7 and 2.6 times the measured."}, "notes": ["BoltzTraP2 interpolated the bands from 228 irreducible k-points. The sums over the Fermi surface are at 300 K, without spin–orbit coupling. The plasma frequency is Drude's, unscreened. All electrons are taken to have one mean free path λ, which isn't calculated. Correlations that make electrons heavier are left out."], "structure": {"cell": {"a": 4.733, "c": 10.491}, "sites": [["Ba", "2g", 0, 0.5, 0.2488], ["Rh", "1a", 0, 0, 0], ["Rh", "2g", 0, 0.5, 0.6176], ["Pd", "1b", 0.5, 0.5, 0], ["Sb", "1c", 0.5, 0.5, 0.5], ["Sb", "1d", 0, 0, 0.5], ["Sb", "2g", 0, 0.5, 0.8752]], "relaxed_in": "r²SCAN", "starting_structure": "a calculated one from the Alexandria database"}, "values": {"plasma_frequency_eV": 3.87, "rms_fermi_velocity_1e5_m_per_s": 4.77, "resistivity_times_mean_free_path_1e-16_ohm_m2": 16.7, "lowest_plasma_frequency_eV": 2.53, "highest_plasma_frequency_eV": 4.39, "resistivity_times_mean_free_path_along_best_axis_1e-16_ohm_m2": 12.8, "resistivity_times_mean_free_path_along_worst_axis_1e-16_ohm_m2": 43.1}, "ground_state": {"method": "r²SCAN", "program": "dft", "energy_above_hull_meV_per_atom": 29, "magnetic_order": "none"}, "notes_on_the_results": {"notes": ["The plasma frequency is 4.39 eV in the ab plane and 2.53 along c, with a root mean square of 3.87. On their own k-mesh, these sums have 0.59 states per eV and atom at the Fermi level.", "The resistivity times λ is 12.8 × 10⁻¹⁶ Ω m² in the ab plane and 43.1 along c, with a harmonic mean of 16.7."]}, "run_times": {"this_property": ["r²SCAN single point with band energies (10 atoms, 196 k-points, bands at 40 k-points): 29 s on 4 vCPUs (AMD EPYC).", "r²SCAN single point with band energies, 4 runs (10 atoms, 196 k-points): from 18 s (bands at 105 k-points) to 35 s (bands at 320 k-points) on 16 vCPUs (AMD EPYC), summing to 1.8 min.", "BoltzTraP2, band interpolation and Boltzmann transport, 3 runs (10 atoms, 7 bands): from 6 s (40 irreducible k-points) to 8 s (105 irreducible k-points) on 4 vCPUs (AMD EPYC), summing to 20 s.", "Together these used 33 vCPU-minutes."]}}